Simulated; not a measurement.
{"formula": "Ti3AlC2", "space_group": "P6_3/mmc", "property": "dilute substitutional solute", "of": {"solute": "Cu"}, "method": {"name": "r²SCAN supercell, relaxed in a fixed cell and corrected for its strain", "program": "dft", "known_error": "In pure non-magnetic metals, plain r²SCAN missed 22 measured heats of solution by 0.13 eV on average and up to 0.5, 32 changes of volume by 0.6 Å³ and up to 3.8, with transition metals' the worst, and 18 bindings with a vacancy by 0.07 eV and up to 0.2, and all three heats at saturation were 0.3 to 0.7 eV too high; no compound was checked."}, "notes": ["One atom of Cu took the place of one of Al or Ti or C in a supercell of 108 atoms that repeats every 9.2 Å, and the atoms were relaxed in the fixed cell. Each of four unlike sites was calculated.", "An element's sites are numbered in the order in which the structure lists them."], "values": {"replaces": "Al", "heat_of_solution_from_its_element_eV": 0.75, "chemical_potential_of_the_replaced_atom_for_that_heat_from_its_element_eV": -0.78, "heat_of_solution_at_saturation_eV": 0.97, "change_of_volume_Å3_per_solute_atom": -0.9}, "structure": {"cell": {"a": 3.069, "c": 18.631}, "sites": [["Ti", "2a", 0, 0, 0], ["Ti", "4f", "1/3", "2/3", 0.1271], ["Al", "2b", 0, 0, 0.25], ["C", "4f", "1/3", "2/3", 0.5694]], "relaxed_in": "r²SCAN", "starting_structure": "a calculated one from the Materials Project"}, "ground_state": {"method": "r²SCAN", "program": "dft", "energy_above_hull_meV_per_atom": 0, "magnetic_order": "none"}, "notes_on_the_results": {"notes": ["Its heat of solution on Al is 0.75 eV, counted from fcc Cu (space group Fm-3m). That is for the growth of the host that favours the solute most, with a chemical potential, counted from the element at 0 K, of −0.78 eV for Al, in equilibrium with solid Ti₃C₂ from Alexandria. The heat would be 2.31 eV on Ti2, 3.27 eV on C and 4.74 eV on Ti1, in the growth that favours each. So those differences needn't be site preferences. The Cu prefers the site of Al to that of Ti2 by 2.47 eV where the host is grown poorest in Al, the site of Al to that of Ti2 by 0.98 eV where it is poorest in Ti, and the site of Al to that of Ti2 by 2.46 eV where it is poorest in C. At saturation the heat on Al is 0.97 eV, with chemical potentials, counted from the elements at 0 K, of −0.22 eV for Cu and −0.78 eV for Al, in equilibrium with solid Ti₆C₅ from Alexandria and solid Ti₃CuAl₂C (structure by analogy). That heat depends on how stable solid Ti₆C₅ and solid Ti₃CuAl₂C really are, for which only a predicted structure was used. The higher the heat at saturation, the less dissolves.", "With the Cu on Al, relaxing moves the nearest atoms: 6 Ti by 0.01 Å inwards; 6 Al by 0.07 Å inwards. The Cu stays on the site, and as nearest neighbours has 6 Ti at 2.89 Å and 6 Al at 3.00 Å. By the cell's stress and the host's bulk modulus, each atom of Cu would shrink the crystal by 0.9 Å³, or 7% of a mean atom's volume. The Cu has next to no moment.", "On Ti2 the Cu would change the volume by −2.8 Å³, and has 3 C at 2.12 Å. On C it would change the volume by +10.2 Å³, and has 6 Ti at 2.24 to 2.54 Å. On Ti1 it would change the volume by +2.1 Å³, and has 6 C at 2.26 Å.", "No site between the atoms was calculated. Each cell was relaxed again after the Cu had been pushed 0.3 Å off its place, so that no symmetry could hold it. That gained no more than 0.02 eV. A lower form may still have been missed. Zero-point motion and the entropy of vibrations are left out."]}, "run_times": {"this_property": ["Choice of a supercell: 2 s on 16 vCPUs (AMD EPYC).", "r²SCAN single point (12 atoms, 1,764 k-points): 16 s on 4 vCPUs (AMD EPYC 9R45).", "r²SCAN single point, 10 runs: from 9 s (12 atoms, 1,764 k-points) to 5.5 min (108 atoms, 196 k-points) on 16 vCPUs, summing to 17 min.", "r²SCAN relaxation in a fixed cell, 12 runs (108 atoms, 18 k-points): from 33 s (4 steps) to 3.8 min (5 steps) on 16 vCPUs (AMD EPYC), summing to 18 min.", "Together these used 9.3 vCPU-hours.", "Its runs, timed or not, include those on the perfect crystal, but not any shared ones behind its elements' energies and its competing phases."]}}